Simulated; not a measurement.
{"material": "amorphous Ge₂₂Te₄₆Se₃₂", "family": "infrared chalcogenide glasses", "design": {"base": "Te", "second": "Se", "second_percent": 32, "third": "Ge", "third_percent": 22, "fourth": null, "fourth_percent": 0}, "nominal_atomic_percent": {"Ge": 22.0, "Se": 32.0, "Te": 46.0}, "method": "One cell of this glass, which learned potentials quenched from the melt and DFT then relaxed. One cell's values scatter about the glass's. The melts were cooled under a load, which was chosen to bring six trial glasses near their measured densities. So fast a quench leaves more disorder than a real glass has, and the composition may really crystallise or unmix. VASP then calculated the cells in r²SCAN+rVV10 at one k-point, without spin. A cell counts as relaxed if no force is over 0.15 eV/Å. A learned potential proposes how the ions follow a strain or a field, and directions in which it slides are pinned. That can leave one cell's modulus a fifth too high. The moduli are Voigt's averages, an upper bound. Neighbours are counted within 0.4 Å of the sum of their covalent radii but not across four-membered rings, and their means are over the atoms. The mean bond length averages each kind of bond's median. The formation energy is from the elements' crystals and molecules, whose runs had their own cutoff and k-meshes, with no correction. The electrons' responses are plain r²SCAN's. The spectrum is of independent electrons on a finer mesh, with the empty bands raised by HSE06's shift. Tauc's line is fitted where α is 100,000 to 400,000 per cm. The index is at 1550 nm, from that spectrum alone. The index leaves out the defects' absorption, below the Tauc gap or under 0.25 eV in r²SCAN. A nearly gapless cell's index can be a fifth from the others'.", "check_against_measurements": {"summary": "Against measurements on chalcogenide films and glasses, this method's mean error, and its root-mean-square error in a change, were: density 3% low and 4% (32 cases, and 1 with no value); Young's modulus 14% low and 20% (32 cases); index 7% high and 11% (18 cases); dielectric constant κ 4% high and 24% (8 cases, and 2 with no value); Tauc gap 22% low and 29% (27 cases). Over amorphous materials of all sorts, they were 1% high and 2% for 50 bond lengths, and 1% high and 13% for 53 coordination numbers. Between like materials the Tauc gap did no better than predicting no change. There were too few cases to judge dielectric constant κ. No formation energy or thermal conductivity was compared.", "properties": {"density": {"bar": "met", "least_change_taken_as_resolved": "10%"}, "Young's modulus": {"bar": "missed, with an error in a change of 20%, against a bar of 13% and 44% for predicting no change", "least_change_taken_as_resolved": "22%"}, "refractive index": {"bar": "missed, with an error in a change of 11%, against a bar of 3.5% and 22% for predicting no change", "least_change_taken_as_resolved": "13%"}, "mean bond length": {"bar": "missed, with an error in a change of 2.7% among films, against a bar of 2% and 22% for predicting no change", "least_change_taken_as_resolved": "4%"}, "mean coordination number": {"bar": "missed, with an error in a change of 13% (15% among films), against a bar of 10% and 69% for predicting no change", "least_change_taken_as_resolved": "17%"}}, "failed": {"Tauc gap, between like materials": "an error in a change of 29%, against a bar of 9% and 24% for predicting no change"}}, "atoms_in_the_cell": {"Ge": 22, "Se": 32, "Te": 46}, "density_g_per_cm3": 4.973, "youngs_modulus_gpa": 18.048, "mean_coordination": 2.48, "mean_bond_length_angstrom": 2.557, "formation_energy_ev_per_atom": -0.032, "bulk_modulus_gpa": 14.573, "shear_modulus_gpa": 6.976, "failures": [], "structure_from_the_learned_potential": {"cubic_cell_side_angstrom": 14.903, "positions_angstrom": {"Ge": [[3.781, 12.115, 3.215], [13.039, 7.756, 6.551], [5.522, 0.669, 14.261], [14.358, 3.763, 11.614], [8.346, 1.194, 1.644], [1.555, 1.674, 5.115], [0.526, 5.085, 4.816], [3.548, 2.504, 11.962], [4.908, 8.428, 7.697], [11.682, 13.753, 5.868], [1.697, 9.729, 8.174], [2.132, 11.439, 10.921], [11.431, 1.483, 11.913], [0.639, 2.143, 10.158], [12.383, 10.757, 4.783], [9.127, 0.132, 14.477], [9.265, 3.564, 4.206], [1.019, 2.658, 14.868], [14.199, 0.881, 7.768], [2.92, 12.366, 14.404], [1.822, 9.591, 1.625], [1.318, 6.134, 1.383]], "Se": [[14.378, 5.895, 2.863], [12.153, 3.466, 10.78], [14.772, 3.13, 8.139], [3.66, 10.025, 6.538], [14.428, 0.053, 10.011], [2.598, 4.205, 0.858], [0.562, 12.798, 14.342], [14.481, 2.918, 4.806], [6.611, 2.491, 0.776], [1.565, 11.255, 3.259], [1.516, 12.161, 8.813], [2.88, 5.057, 4.573], [0.369, 7.149, 14.356], [13.702, 8.844, 4.556], [2.837, 9.216, 10.462], [2.943, 1.854, 9.786], [12.988, 11.462, 11.589], [0.965, 14.704, 6.452], [14.01, 3.73, 13.973], [7.261, 13.824, 13.82], [10.248, 2.456, 2.358], [13.409, 12.194, 6.366], [5.79, 1.897, 12.068], [8.619, 4.264, 9.276], [14.848, 6.229, 6.843], [2.237, 0.844, 2.966], [12.821, 0.568, 13.663], [3.243, 10.03, 14.66], [2.13, 1.199, 13.387], [2.899, 7.59, 2.395], [4.05, 13.514, 1.233], [12.007, 0.987, 6.81]], "Te": [[8.465, 6.4, 10.621], [9.947, 10.257, 5.541], [10.62, 6.73, 6.572], [6.815, 10.929, 1.288], [4.904, 5.403, 10.122], [5.528, 10.209, 3.6], [7.097, 7.836, 6.501], [10.497, 6.251, 13.512], [9.462, 12.753, 6.798], [7.119, 13.284, 10.098], [5.687, 0.72, 7.924], [5.919, 7.477, 13.862], [8.318, 9.613, 8.601], [11.239, 13.517, 14.124], [11.121, 14.36, 10.28], [0.175, 10.806, 12.699], [12.539, 6.969, 10.158], [3.336, 6.393, 8.094], [3.914, 13.924, 5.052], [14.301, 9.064, 0.827], [7.837, 2.067, 5.843], [9.634, 9.927, 14.492], [5.741, 9.661, 9.861], [11.679, 14.227, 3.249], [9.318, 2.331, 13.073], [0.286, 6.087, 10.791], [10.619, 7.81, 2.759], [11.686, 5.904, 1.015], [13.058, 9.247, 8.722], [7.436, 14.413, 3.414], [3.139, 5.114, 12.223], [5.402, 12.969, 7.259], [8.929, 12.377, 2.335], [8.003, 7.422, 2.138], [7.387, 4.751, 6.911], [3.53, 3.062, 6.078], [12.611, 11.76, 2.396], [0.07, 0.886, 1.635], [9.087, 11.466, 10.773], [7.019, 5.217, 12.747], [8.83, 0.337, 9.021], [7.512, 9.49, 12.668], [3.914, 12.979, 12.092], [7.25, 5.11, 3.535], [11.465, 4.465, 5.291], [11.513, 8.782, 12.741]]}}, "structure_relaxed_by_dft": {"cubic_cell_side_angstrom": 14.944, "positions_angstrom": {"Ge": [[3.812, 12.266, 3.152], [13.16, 7.491, 6.55], [5.528, 0.417, 13.95], [14.433, 3.864, 11.725], [8.203, 1.329, 1.517], [1.341, 1.694, 5.19], [0.476, 4.998, 4.576], [3.761, 2.66, 11.872], [4.974, 8.376, 7.473], [11.809, 13.663, 6.02], [1.831, 9.59, 8.216], [2.299, 11.5, 10.884], [11.533, 1.558, 12.088], [0.648, 2.274, 10.261], [12.255, 10.623, 4.86], [9.106, 0.138, 14.519], [9.423, 3.147, 4.29], [1.189, 2.888, 14.846], [14.202, 0.913, 7.937], [2.964, 12.604, 14.418], [1.767, 9.787, 1.604], [1.291, 6.323, 1.21]], "Se": [[14.39, 5.626, 2.521], [12.195, 3.573, 10.952], [14.677, 3.196, 8.245], [3.679, 10.046, 6.464], [14.601, 0.109, 10.179], [2.761, 4.548, 0.547], [0.588, 12.98, 14.325], [14.283, 2.927, 4.901], [6.257, 2.265, 0.563], [1.566, 11.452, 3.24], [1.388, 12.028, 8.824], [2.824, 4.743, 4.278], [0.206, 7.403, 14.32], [13.315, 8.583, 4.422], [3.074, 9.274, 10.517], [2.932, 2.18, 9.708], [13.11, 11.282, 11.682], [0.877, 14.757, 6.578], [14.118, 3.889, 14.069], [7.375, 13.714, 13.756], [9.944, 2.893, 1.937], [13.485, 11.987, 6.395], [5.919, 1.77, 11.831], [9.071, 4.561, 9.494], [0.352, 6.412, 6.499], [2.253, 0.969, 3.083], [12.813, 0.928, 14.019], [3.206, 10.235, 14.654], [2.229, 1.448, 13.289], [2.803, 7.763, 2.349], [4.114, 13.745, 1.191], [11.994, 0.862, 7.023]], "Te": [[8.703, 6.621, 10.885], [9.784, 10.299, 5.605], [11.055, 5.988, 7.025], [6.867, 11.253, 1.202], [5.281, 5.238, 9.774], [5.516, 10.291, 3.415], [7.052, 7.673, 6.134], [10.392, 6.415, 13.772], [9.577, 12.737, 7.043], [7.351, 12.767, 10.093], [5.749, 0.534, 8.11], [6.195, 7.854, 14.164], [8.551, 8.861, 8.507], [11.394, 13.786, 14.458], [11.342, 14.326, 10.586], [0.42, 10.856, 12.823], [12.741, 7.001, 10.233], [3.434, 6.35, 8.07], [3.79, 13.943, 5.135], [14.273, 9.269, 0.91], [7.808, 1.775, 6.532], [9.759, 10.489, 14.393], [5.959, 9.459, 9.666], [11.858, 14.235, 3.451], [9.194, 2.206, 12.893], [0.421, 6.139, 10.824], [8.731, 7.913, 2.509], [10.986, 6.642, 1.606], [13.199, 9.147, 8.6], [7.51, 14.778, 3.55], [3.872, 5.266, 12.188], [5.443, 12.902, 7.137], [8.874, 12.646, 2.503], [6.809, 5.994, 2.146], [7.564, 4.572, 7.124], [3.181, 3.185, 6.25], [12.459, 11.704, 2.489], [0.245, 1.09, 1.556], [9.511, 11.028, 10.325], [7.741, 5.581, 13.619], [8.962, 0.03, 9.429], [7.702, 9.66, 12.635], [3.895, 13.236, 12.062], [6.781, 4.098, 4.207], [11.212, 5.177, 4.385], [11.706, 9.307, 12.703]]}}, "run_times": ["melt and quench on a learned NEP in LAMMPS, and an anneal on PET-MAD-S 1.6, 6 runs (100 atoms): 1,061 to 1,661 s each on 4 vCPUs (AMD EPYC).", "r²SCAN+rVV10 relaxation in VASP, 6 runs (100 atoms): 505 to 2,236 s each on 16 vCPUs (AMD EPYC, Intel Xeon).", "r²SCAN response to a field in VASP, with no result, 2 runs: 61 to 9,209 s each on 16 vCPUs (AMD EPYC, Intel Xeon).", "r²SCAN+rVV10 elastic constants in VASP, 6 runs (100 atoms): 648 to 1,167 s each on 16 vCPUs (AMD EPYC, Intel Xeon).", "HSE06 levels in VASP, 4 runs (100 atoms): 166 to 250 s each on 16 vCPUs (AMD EPYC, Intel Xeon).", "r²SCAN optical spectrum in VASP, 4 runs (100 atoms): 793 to 1,062 s each on 16 vCPUs (AMD EPYC).", "r²SCAN response to a field in VASP, 2 runs (100 atoms): 3,186 to 4,561 s each on 16 vCPUs (AMD EPYC).", "r²SCAN+rVV10 force constants in VASP, 2 runs (100 atoms): 629 to 906 s each on 16 vCPUs (AMD EPYC, Intel Xeon)."]}